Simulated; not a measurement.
{"series": "AlN with 2 Li on cation sites and 4 X on cation sites, in a cell of 48 formula units, stress-free", "what_changes": "the element X", "about": "These values are gathered from the members' own records, and the series may have further members that aren't given here. A pair of members is compared in the methods that have both. The methods disagree on it if two put it in opposite orders, each by more than any stated margin, and it's otherwise too close to tell if one is within that margin. Signs are counted likewise. A percentage is null where the mean size is within the margin. Agreement between methods doesn't show that they're right.", "quantities": [{"quantity": "the rock salt phase's energy over the wurtzite phase's, in meV per formula unit", "methods_and_checks": ["DFT, from structures that the learned potential PET-MAD proposed. Each semilocal functional has its own relaxations, and any other method is a single point on those of r²SCAN+rVV10. Rock salt's cations are always quasi-random. The nearest checks against measurements follow, for r²SCAN+rVV10. The dopant's share past which rock salt is lower than wurtzite, against where it first appears in films: 33% off on 4 values (mark 25%). This missed our marks. It's 49% against 35 to 40% in AlScN, 37% against 58% in ZnMgO, and 19% against 30% in AlCrN."], "members": [{"member": "Ti", "r²SCAN+rVV10": 209.7, "r²SCAN": 252.1, "PBEsol": 123.6, "LDA": 104.3, "HSE06": 206.4}, {"member": "Hf", "r²SCAN+rVV10": 233.2, "r²SCAN": 275.7, "PBEsol": 146.3, "LDA": 132.2, "HSE06": 228.3}, {"member": "Si", "r²SCAN+rVV10": 330.6, "r²SCAN": 371.4, "PBEsol": 232.4, "LDA": 217.8, "HSE06": 319.4}], "agreement": {"margin": 2.0, "all methods": {"on_each_member's_sign": {"agree": 3, "disagree": 0}, "on_each_pair's_order": {"agree": 3, "disagree": 0}}, "r²SCAN against r²SCAN+rVV10": {"on_each_member's_sign": {"agree": 3, "disagree": 0}, "on_each_pair's_order": {"agree": 3, "disagree": 0}, "mean_difference": 41.9, "mean_absolute_difference_as_percent_of_the_mean_size": 16.3, "mean_absolute_difference_in_changes_between_members_as_percent_of_their_mean_size": 1.4}, "PBEsol against r²SCAN+rVV10": {"on_each_member's_sign": {"agree": 3, "disagree": 0}, "on_each_pair's_order": {"agree": 3, "disagree": 0}, "mean_difference": -90.4, "mean_absolute_difference_as_percent_of_the_mean_size": 35.1, "mean_absolute_difference_in_changes_between_members_as_percent_of_their_mean_size": 10.0}, "LDA against r²SCAN+rVV10": {"on_each_member's_sign": {"agree": 3, "disagree": 0}, "on_each_pair's_order": {"agree": 3, "disagree": 0}, "mean_difference": -106.0, "mean_absolute_difference_as_percent_of_the_mean_size": 41.3, "mean_absolute_difference_in_changes_between_members_as_percent_of_their_mean_size": 9.8}, "HSE06 against r²SCAN+rVV10": {"on_each_member's_sign": {"agree": 3, "disagree": 0}, "on_each_pair's_order": {"agree": 3, "disagree": 0}, "mean_difference": -6.47, "mean_absolute_difference_as_percent_of_the_mean_size": 2.5, "mean_absolute_difference_in_changes_between_members_as_percent_of_their_mean_size": 6.5}}}, {"quantity": "the wurtzite phase's gap, in eV", "methods_and_checks": ["DFT, from structures that the learned potential PET-MAD proposed. Each semilocal functional has its own relaxations, and any other method is a single point on those of r²SCAN+rVV10. The gap counts a defect's level. The nearest checks against measurements follow. The HSE06 gap, against AlScN, AlBN, AlYN and ZnMgO films: 12% off on 13 values (mark 10%); the changes are 39% off; 7 of 8 go the right way. This missed our marks."], "members": [{"member": "Ti", "r²SCAN+rVV10": 2.41, "r²SCAN": 2.41, "PBEsol": 2.1, "LDA": 2.09, "HSE06": 3.43}, {"member": "Hf", "r²SCAN+rVV10": 3.46, "r²SCAN": 3.48, "PBEsol": 2.97, "LDA": 2.97, "HSE06": 4.3}, {"member": "Si", "r²SCAN+rVV10": 3.89, "r²SCAN": 3.9, "PBEsol": 3.21, "LDA": 3.49, "HSE06": 4.67}], "agreement": {"margin": 0.03, "all methods": {"on_each_member's_sign": {"agree": 3, "disagree": 0}, "on_each_pair's_order": {"agree": 3, "disagree": 0}}, "r²SCAN against r²SCAN+rVV10": {"on_each_member's_sign": {"agree": 3, "disagree": 0}, "on_each_pair's_order": {"agree": 3, "disagree": 0}, "mean_difference": 0.01, "mean_absolute_difference_as_percent_of_the_mean_size": 0.3, "mean_absolute_difference_in_changes_between_members_as_percent_of_their_mean_size": 1.4}, "PBEsol against r²SCAN+rVV10": {"on_each_member's_sign": {"agree": 3, "disagree": 0}, "on_each_pair's_order": {"agree": 3, "disagree": 0}, "mean_difference": -0.493, "mean_absolute_difference_as_percent_of_the_mean_size": 15.2, "mean_absolute_difference_in_changes_between_members_as_percent_of_their_mean_size": 25.0}, "LDA against r²SCAN+rVV10": {"on_each_member's_sign": {"agree": 3, "disagree": 0}, "on_each_pair's_order": {"agree": 3, "disagree": 0}, "mean_difference": -0.403, "mean_absolute_difference_as_percent_of_the_mean_size": 12.4, "mean_absolute_difference_in_changes_between_members_as_percent_of_their_mean_size": 11.5}, "HSE06 against r²SCAN+rVV10": {"on_each_member's_sign": {"agree": 3, "disagree": 0}, "on_each_pair's_order": {"agree": 3, "disagree": 0}, "mean_difference": 0.88, "mean_absolute_difference_as_percent_of_the_mean_size": 27.0, "mean_absolute_difference_in_changes_between_members_as_percent_of_their_mean_size": 16.2}}}, {"quantity": "the barrier to uniform reversal by the layered hexagonal structure, in meV per formula unit", "methods_and_checks": ["DFT, from structures that the learned potential PET-MAD proposed. Each semilocal functional has its own relaxations, and any other method is a single point on those of r²SCAN+rVV10. A barrier is its top over the starting state, so it leaves out the larger climb from any lower structure on the way. Barriers have no measured values. The nearest checks against measurements follow, for r²SCAN+rVV10. The steepest slope of a uniform reversal's energy against its polarisation, in stress-free cells, against alloy films' coercive fields: 4.0 times as large on 9 values (mark 50%). This missed our marks. In clamped AlScN it's 6 times. Films switch by nuclei and moving walls. That slope's relative changes, against those of coercive fields: the changes are 39% off; 12 of 14 go the right way. This met our marks."], "members": [{"member": "Ti", "r²SCAN+rVV10": 150.6, "r²SCAN": 159.4, "PBEsol": 121.1, "LDA": 117.2, "HSE06": 149.5}, {"member": "Hf", "r²SCAN+rVV10": 160.3, "r²SCAN": 169.4, "PBEsol": 129.1, "LDA": 126.5, "HSE06": 157.7}, {"member": "Si", "r²SCAN+rVV10": 230.6, "r²SCAN": 239.6, "PBEsol": 195.9, "LDA": 194.5, "HSE06": 227.6}], "agreement": {"margin": 2.0, "all methods": {"on_each_member's_sign": {"agree": 3, "disagree": 0}, "on_each_pair's_order": {"agree": 3, "disagree": 0}}, "r²SCAN against r²SCAN+rVV10": {"on_each_member's_sign": {"agree": 3, "disagree": 0}, "on_each_pair's_order": {"agree": 3, "disagree": 0}, "mean_difference": 8.97, "mean_absolute_difference_as_percent_of_the_mean_size": 5.0, "mean_absolute_difference_in_changes_between_members_as_percent_of_their_mean_size": 0.4}, "PBEsol against r²SCAN+rVV10": {"on_each_member's_sign": {"agree": 3, "disagree": 0}, "on_each_pair's_order": {"agree": 3, "disagree": 0}, "mean_difference": -31.8, "mean_absolute_difference_as_percent_of_the_mean_size": 17.6, "mean_absolute_difference_in_changes_between_members_as_percent_of_their_mean_size": 6.5}, "LDA against r²SCAN+rVV10": {"on_each_member's_sign": {"agree": 3, "disagree": 0}, "on_each_pair's_order": {"agree": 3, "disagree": 0}, "mean_difference": -34.4, "mean_absolute_difference_as_percent_of_the_mean_size": 19.1, "mean_absolute_difference_in_changes_between_members_as_percent_of_their_mean_size": 3.4}, "HSE06 against r²SCAN+rVV10": {"on_each_member's_sign": {"agree": 3, "disagree": 0}, "on_each_pair's_order": {"agree": 3, "disagree": 0}, "mean_difference": -2.23, "mean_absolute_difference_as_percent_of_the_mean_size": 1.2, "mean_absolute_difference_in_changes_between_members_as_percent_of_their_mean_size": 2.4}}}, {"quantity": "the barrier on the lowest free path found, in meV per formula unit", "methods_and_checks": ["DFT, from structures that the learned potential PET-MAD proposed. Each semilocal functional has its own relaxations, and any other method is a single point on those of r²SCAN+rVV10. A barrier is its top over the starting state, so it leaves out the larger climb from any lower structure on the way. On a free path the rows of atoms needn't reverse in step, so its barrier depends on the cell's size. The main method is r²SCAN+rVV10. The other methods have only the saddle that is highest in the main one. Barriers have no measured values. The nearest checks against measurements follow, for r²SCAN+rVV10. The steepest slope of a uniform reversal's energy against its polarisation, in stress-free cells, against alloy films' coercive fields: 4.0 times as large on 9 values (mark 50%). This missed our marks. In clamped AlScN it's 6 times. Films switch by nuclei and moving walls. That slope's relative changes, against those of coercive fields: the changes are 39% off; 12 of 14 go the right way. This met our marks."], "members": [{"member": "Ti", "r²SCAN+rVV10": 69.6, "r²SCAN": 66.2, "PBEsol": 67.5, "LDA": 70.4, "HSE06": 66.0}, {"member": "Hf", "r²SCAN+rVV10": 72.3, "r²SCAN": 68.7, "PBEsol": 70.4, "LDA": 73.3, "HSE06": 68.8}, {"member": "Si", "r²SCAN+rVV10": 85.4, "r²SCAN": 82.1, "PBEsol": 83.0, "LDA": 86.2, "HSE06": 82.9}], "agreement": {"margin": 2.0, "all methods": {"on_each_member's_sign": {"agree": 3, "disagree": 0}, "on_each_pair's_order": {"agree": 3, "disagree": 0}}, "r²SCAN against r²SCAN+rVV10": {"on_each_member's_sign": {"agree": 3, "disagree": 0}, "on_each_pair's_order": {"agree": 3, "disagree": 0}, "mean_difference": -3.43, "mean_absolute_difference_as_percent_of_the_mean_size": 4.5, "mean_absolute_difference_in_changes_between_members_as_percent_of_their_mean_size": 1.9}, "PBEsol against r²SCAN+rVV10": {"on_each_member's_sign": {"agree": 3, "disagree": 0}, "on_each_pair's_order": {"agree": 3, "disagree": 0}, "mean_difference": -2.13, "mean_absolute_difference_as_percent_of_the_mean_size": 2.8, "mean_absolute_difference_in_changes_between_members_as_percent_of_their_mean_size": 3.2}, "LDA against r²SCAN+rVV10": {"on_each_member's_sign": {"agree": 3, "disagree": 0}, "on_each_pair's_order": {"agree": 3, "disagree": 0}, "mean_difference": 0.867, "mean_absolute_difference_as_percent_of_the_mean_size": 1.1, "mean_absolute_difference_in_changes_between_members_as_percent_of_their_mean_size": 1.3}, "HSE06 against r²SCAN+rVV10": {"on_each_member's_sign": {"agree": 3, "disagree": 0}, "on_each_pair's_order": {"agree": 3, "disagree": 0}, "mean_difference": -3.2, "mean_absolute_difference_as_percent_of_the_mean_size": 4.2, "mean_absolute_difference_in_changes_between_members_as_percent_of_their_mean_size": 7.0}}}, {"quantity": "the polarisation that reverses by the layered hexagonal structure, in μC/cm²", "methods_and_checks": ["DFT, from structures that the learned potential PET-MAD proposed. Each semilocal functional has its own relaxations, and any other method is a single point on those of r²SCAN+rVV10. The nearest checks against measurements follow, for r²SCAN+rVV10. The polarisation, against the remanent one of AlScN, AlBN, AlYN, AlGdN, GaScN and ZnMgO films: 7% off on 15 values (mark 10%); the changes are 37% off; 6 of 6 go the right way. This met our marks."], "members": [{"member": "Ti", "r²SCAN+rVV10": 131.1, "r²SCAN": 130.9, "PBEsol": 129.8, "LDA": 131.8}, {"member": "Hf", "r²SCAN+rVV10": 128.1, "r²SCAN": 128.0, "PBEsol": 126.9, "LDA": 128.8}, {"member": "Si", "r²SCAN+rVV10": 135.9, "r²SCAN": 135.7, "PBEsol": 134.7, "LDA": 136.9}], "agreement": {"margin": 0.3, "all methods": {"on_each_member's_sign": {"agree": 3, "disagree": 0}, "on_each_pair's_order": {"agree": 3, "disagree": 0}}, "r²SCAN against r²SCAN+rVV10": {"on_each_member's_sign": {"agree": 3, "disagree": 0}, "on_each_pair's_order": {"agree": 3, "disagree": 0}, "mean_difference": -0.167, "mean_absolute_difference_as_percent_of_the_mean_size": 0.1, "mean_absolute_difference_in_changes_between_members_as_percent_of_their_mean_size": 1.3}, "PBEsol against r²SCAN+rVV10": {"on_each_member's_sign": {"agree": 3, "disagree": 0}, "on_each_pair's_order": {"agree": 3, "disagree": 0}, "mean_difference": -1.23, "mean_absolute_difference_as_percent_of_the_mean_size": 0.9, "mean_absolute_difference_in_changes_between_members_as_percent_of_their_mean_size": 1.3}, "LDA against r²SCAN+rVV10": {"on_each_member's_sign": {"agree": 3, "disagree": 0}, "on_each_pair's_order": {"agree": 3, "disagree": 0}, "mean_difference": 0.8, "mean_absolute_difference_as_percent_of_the_mean_size": 0.6, "mean_absolute_difference_in_changes_between_members_as_percent_of_their_mean_size": 3.8}}}]}